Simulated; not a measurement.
{"formula": "TaNiRuPd", "space_group": "Pmmm", "property": "Mössbauer parameters", "of": {"nucleus": "99Ru"}, "method": {"name": "r²SCAN", "program": "dft", "known_error": "In our tests its isomer shifts missed 11 measured ones by 0.06 mm/s on average, of a range of 1.9."}, "notes": ["The parameters are for atoms at rest. Velocities are for the γ ray of 89.4 keV. The coupling is eQVzz, for the excited level's tabulated quadrupole moment Q of +231 mb (Stone, IAEA, INDC(NDS)-0833, 2021).", "The hyperfine field rests on the calculated magnetic order, leaves out its orbital and dipolar parts, which can be as large, and isn't given as a value. In our tests on two oxides, with parallel spins, it was 0.9 and 2.9 times the measured one.", "The isomer shift is against Ru metal, from the density at the nucleus by a straight line that is fitted to the measured shifts of 11 sites. Four of those are complex ions, which we calculated in salts of our own choice. We haven't compared this nucleus's calculated couplings with measured ones.", "Spin–orbit coupling is left out, which can move the gradients at and beside Ta. In our tests it moved some heavy elements' by next to nothing, and Bi's in Bi₂Se₃ by over half.", "The gradients are those of the magnetic state, whose order, uneven filling of the orbitals or slight distortion can give a site a gradient or an asymmetry that the structure's symmetry forbids."], "caution": "The crystal's structure or ground state is in some doubt; see the notes after the results.", "structure": {"cell": {"a": 3.718, "b": 3.735, "c": 4.015}, "sites": [["Ta", "1a", 0, 0, 0], ["Ni", "1g", 0, 0.5, 0.5], ["Ru", "1f", 0.5, 0.5, 0], ["Pd", "1d", 0.5, 0, 0.5]], "relaxed_in": "r²SCAN", "starting_structure": "a calculated one from the Alexandria database"}, "values": {"sites": {"Ru": {"isomer_shift_mm_per_s": -0.1, "quadrupole_coupling_mm_per_s": -0.52, "Vzz_1e21_V_per_m2": -6.66, "asymmetry": 0.3, "Vzz_axis": "along c", "contact_hyperfine_field_T": null}}}, "ground_state": {"method": "r²SCAN", "program": "dft", "energy_above_hull_meV_per_atom": 47, "magnetic_order": "ferromagnetic"}, "notes_on_the_results": {"notes": ["At Ru the calculation gives a contact hyperfine field of −8.6 T, counted as positive along the crystal's net spin moment.", "By Löwdin's projections, Ru's d orbitals hold 7.46 electrons, and dxy + dx²−y² − (dxz + dyz)/2 − dz² is +0.02, with z along the axis of Vzz. These counts move charge from anions to cations, so they compare only between sites with like neighbours, and to about 0.03 electron. A positive imbalance makes Vzz more positive, but uneven p orbitals, which aren't counted, often outweigh it.", "The remaining notes are on the crystal's structure and ground state.", "DFT often gives a metal weak moments that the real one lacks, so this one's may not be real."]}, "run_times": {"this_property": ["r²SCAN single point with electric field gradients, 2 runs (4 atoms, spin-polarised): 68 s (6,600 k-points) and 2.7 min (17,640 k-points) on 16 vCPUs (AMD EPYC).", "r²SCAN single point (4 atoms, 4,050 k-points, spin-polarised): 59 s on 16 vCPUs (AMD EPYC).", "Together these used 78 vCPU-minutes."]}}